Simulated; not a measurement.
{"formula": "In4SeS3", "space_group": "Pmn2_1", "property": "electronic permittivity and Born charges", "method": {"name": "HSE06 perturbation theory, with the ions held, on the structure from r²SCAN+rVV10", "program": "dft", "known_error": "In our tests of HSE06 on 19 crystals without moments, the electronic permittivity was typically 2% from the measured one, and at worst 35% too low."}, "notes": ["The indices and the reflectance, at normal incidence, hold well below the gap and above the vibrations, and the polarisability is by Clausius and Mossotti's relation. A single permittivity is a mean over directions, and the single index and the reflectance follow from the mean electronic permittivity. The principal indices are listed lowest first, and the birefringence is their spread.", "Tensors have x along a and y in the plane of a and b, and a Born tensor is that of the atom at its site's listed position, with a row for each direction of the field. An element's sites are numbered in the structure's order.", "The structure's stability wasn't tested in HSE06."], "caution": "Some of these results are doubtful; see the notes after them.", "values": {"electronic_permittivity": 6.26, "refractive_index": 2.5, "principal_refractive_indices": [2.464, 2.472, 2.568], "birefringence": 0.104, "reflectance_below_the_gap": 0.184, "electronic_polarisability_Å3_per_formula_unit": 36.7, "electronic_permittivity_tensor": [[6.6, 0, 0], [0, 6.11, 0], [0, 0, 6.07]], "born_charges_e": [{"site": "In1", "mean": 2.52, "tensor": [[2.57, 0, 0], [0, 2.16, 0.19], [0, 0.17, 2.84]]}, {"site": "In2", "mean": 2.74, "tensor": [[2.97, 0, 0], [0, 2.21, -0.24], [0, -0.19, 3.03]]}, {"site": "In3", "mean": 1.78, "tensor": [[1.26, -0.4, 0.15], [-0.13, 2.06, -0.18], [0.04, 0.22, 2.03]]}, {"site": "Se", "mean": -2.03, "tensor": [[-1.57, 0, 0], [0, -2.3, -0.19], [0, 0.09, -2.21]]}, {"site": "S1", "mean": -2.26, "tensor": [[-1.49, 0, 0], [0, -2.87, 0.11], [0, -0.11, -2.41]]}, {"site": "S2", "mean": -2.27, "tensor": [[-2.49, -0.06, -0.04], [0.03, -1.66, 0.57], [-0.1, 0.68, -2.66]]}]}, "structure": {"cell": {"a": 7.869, "b": 9.598, "c": 6.394}, "sites": [["In", "2a", 0, 0.1213, 0], ["In", "2a", 0, 0.8678, 0.4901], ["In", "4b", 0.2256, 0.3443, 0.4647], ["Se", "2a", 0, 0.8606, 0.8985], ["S", "2a", 0, 0.1163, 0.3907], ["S", "4b", 0.2443, 0.2649, 0.8924]], "relaxed_in": "r²SCAN+rVV10", "starting_structure": "a calculated one from the Alexandria database"}, "ground_state": {"method": "r²SCAN+rVV10", "program": "dft", "energy_above_hull_meV_per_atom": 143, "magnetic_order": "none"}, "notes_on_the_results": {"notes": ["Light that passes straight through the layers has indices of 2.464 and 2.568, which differ by 0.104.", "Where the gap without exact exchange is narrow or closed, as it is here, HSE06's electronic permittivity can be far off.", "The remaining notes are on the crystal's structure and ground state.", "In a separate calculation of its elastic constants at 0 K, a strain lowered the structure's energy, so it came out mechanically unstable. These values are for it undistorted.", "At its size, the gap in r²SCAN+rVV10 is typically 20 to 40% too narrow, by our tests, and can be under half the real one."]}, "run_times": {"this_property": ["HSE06 single point (16 atoms, 24 k-points): 37 s on 16 vCPUs (AMD EPYC).", "HSE06 DFPT permittivity and Born charges with their ground state (16 atoms, 24 k-points, further k-points of its own for the field's response): 3.0 min on 32 vCPUs (AMD EPYC).", "Together these used 1.8 vCPU-hours."]}}